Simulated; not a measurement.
{"material": "amorphous Sb₂₄Ge₂₀Se₃₀Te₂₆", "family": "selector and phase-change alloys", "design": {"base": "Ge", "second": "Se", "second_percent": 30, "third": "Sb", "third_percent": 24, "fourth": "Te", "fourth_percent": 26}, "nominal_atomic_percent": {"Ge": 20.0, "Sb": 24.0, "Se": 30.0, "Te": 26.0}, "method": "One cell of this glass, which learned potentials quenched from the melt and DFT then relaxed. One cell's values scatter about the glass's. The melts were cooled under a load, which was chosen to bring six trial glasses near their measured densities. So fast a quench leaves more disorder than a real glass has, and the composition may really crystallise or unmix. VASP then calculated the cells in r²SCAN+rVV10 at one k-point, without spin. A cell counts as relaxed if no force is over 0.15 eV/Å. A learned potential proposes how the ions follow a strain or a field, and directions in which it slides are pinned. That can leave one cell's modulus a fifth too high. The moduli are Voigt's averages, an upper bound. Neighbours are counted within 0.4 Å of the sum of their covalent radii but not across four-membered rings, and their means are over the atoms. The mean bond length averages each kind of bond's median. The formation energy is from the elements' crystals and molecules, whose runs had their own cutoff and k-meshes, with no correction. The electrons' responses are plain r²SCAN's. The spectrum is of independent electrons on a finer mesh, with the empty bands raised by HSE06's shift. Tauc's line is fitted where α is 100,000 to 400,000 per cm. The index is at 1550 nm, from that spectrum alone. The index leaves out the defects' absorption, below the Tauc gap or under 0.25 eV in r²SCAN. A nearly gapless cell's index can be a fifth from the others'.", "check_against_measurements": {"summary": "Against measurements on chalcogenide films and glasses, this method's mean error, and its root-mean-square error in a change, were: density 3% low and 4% (32 cases, and 1 with no value); Young's modulus 14% low and 20% (32 cases); index 7% high and 11% (18 cases); dielectric constant κ 4% high and 24% (8 cases, and 2 with no value); Tauc gap 22% low and 29% (27 cases). Over amorphous materials of all sorts, they were 1% high and 2% for 50 bond lengths, and 1% high and 13% for 53 coordination numbers. Between like materials the Tauc gap did no better than predicting no change. There were too few cases to judge dielectric constant κ. No formation energy or thermal conductivity was compared.", "properties": {"density": {"bar": "met", "least_change_taken_as_resolved": "10%"}, "Young's modulus": {"bar": "missed, with an error in a change of 20%, against a bar of 13% and 44% for predicting no change", "least_change_taken_as_resolved": "22%"}, "refractive index": {"bar": "missed, with an error in a change of 11%, against a bar of 3.5% and 22% for predicting no change", "least_change_taken_as_resolved": "13%"}, "mean bond length": {"bar": "missed, with an error in a change of 2.7% among films, against a bar of 2% and 22% for predicting no change", "least_change_taken_as_resolved": "4%"}, "mean coordination number": {"bar": "missed, with an error in a change of 13% (15% among films), against a bar of 10% and 69% for predicting no change", "least_change_taken_as_resolved": "17%"}}, "failed": {"Tauc gap, between like materials": "an error in a change of 29%, against a bar of 9% and 24% for predicting no change"}}, "atoms_in_the_cell": {"Ge": 20, "Sb": 24, "Se": 30, "Te": 26}, "density_g_per_cm3": 5.247, "youngs_modulus_gpa": 20.208, "mean_coordination": 2.74, "mean_bond_length_angstrom": 2.686, "formation_energy_ev_per_atom": -0.064, "bulk_modulus_gpa": 16.055, "shear_modulus_gpa": 7.831, "failures": [], "structure_from_the_learned_potential": {"cubic_cell_side_angstrom": 14.6, "positions_angstrom": {"Ge": [[1.789, 6.772, 0.611], [1.855, 0.295, 1.917], [3.572, 13.454, 10.81], [6.429, 11.448, 11.685], [11.86, 0.747, 3.058], [9.273, 1.351, 8.424], [10.017, 5.626, 9.328], [3.782, 8.145, 3.313], [4.774, 0.86, 4.235], [5.377, 3.352, 0.769], [14.25, 12.323, 12.756], [3.529, 10.066, 9.82], [11.971, 13.12, 9.764], [9.318, 13.505, 0.147], [10.587, 12.085, 12.833], [8.506, 9.226, 7.669], [8.073, 5.451, 2.736], [9.363, 10.074, 0.967], [13.282, 8.704, 14.113], [8.649, 1.73, 2.067]], "Sb": [[5.311, 10.904, 2.111], [13.342, 5.814, 12.181], [9.199, 6.933, 4.797], [12.801, 2.598, 10.188], [1.079, 7.868, 6.729], [14.406, 3.466, 0.448], [7.126, 6.241, 9.092], [0.858, 0.881, 4.382], [3.163, 14.341, 7.377], [6.349, 2.897, 10.647], [8.143, 2.636, 6.32], [11.302, 14.418, 7.487], [6.623, 12.178, 5.837], [8.774, 12.704, 3.9], [13.974, 12.764, 0.917], [12.076, 9.188, 3.305], [2.758, 6.975, 10.107], [2.096, 5.221, 4.232], [8.916, 4.346, 13.865], [2.857, 10.664, 13.596], [6.069, 0.199, 6.895], [10.136, 9.009, 10.77], [1.75, 2.97, 10.294], [14.34, 12.259, 7.087]], "Se": [[5.205, 11.868, 9.483], [9.857, 0.89, 4.363], [12.258, 3.643, 13.064], [13.235, 5.059, 9.596], [3.991, 1.905, 11.199], [4.671, 8.554, 1.133], [7.762, 10.121, 2.848], [4.262, 10.188, 4.38], [13.976, 6.128, 0.67], [1.812, 12.483, 1.815], [1.477, 7.769, 3.031], [1.645, 11.583, 11.43], [8.717, 10.357, 13.295], [4.525, 6.21, 4.452], [10.752, 11.908, 1.472], [1.13, 8.575, 13.332], [13.21, 11.179, 9.118], [8.826, 11.495, 7.077], [7.173, 7.883, 6.189], [0.521, 0.657, 0.003], [9.849, 12.303, 10.509], [13.94, 9.982, 1.599], [13.17, 14.152, 11.593], [12.648, 10.528, 12.364], [0.557, 8.271, 9.218], [7.485, 13.833, 1.977], [4.353, 8.156, 8.405], [7.585, 9.007, 9.905], [3.121, 13.631, 4.838], [10.215, 6.591, 11.687]], "Te": [[2.441, 11.581, 7.625], [12.923, 6.485, 3.746], [7.319, 14.548, 9.442], [4.912, 9.226, 12.284], [13.031, 1.976, 7.362], [3.071, 2.608, 5.41], [1.454, 4.651, 12.55], [13.449, 6.132, 6.43], [10.226, 4.218, 1.818], [2.628, 4.794, 8.364], [6.993, 6.126, 0.386], [5.988, 3.75, 7.83], [11.188, 0.794, 0.529], [4.41, 0.653, 1.578], [10.867, 8.207, 7.998], [13.192, 13.312, 3.868], [10.164, 4.678, 6.188], [4.934, 13.227, 13.116], [2.449, 3.954, 1.775], [7.369, 1.955, 13.896], [14.477, 10.087, 5.305], [10.529, 7.832, 1.23], [13.424, 2.854, 3.355], [5.89, 5.608, 11.547], [9.939, 2.79, 10.491], [6.542, 3.299, 3.275]]}}, "structure_relaxed_by_dft": {"cubic_cell_side_angstrom": 14.712, "positions_angstrom": {"Ge": [[1.776, 6.857, 0.524], [1.84, 0.348, 1.898], [3.651, 13.469, 10.821], [6.544, 11.429, 11.755], [11.963, 0.849, 3.027], [9.349, 1.231, 8.595], [10.058, 5.52, 9.302], [3.755, 8.226, 3.304], [4.816, 0.876, 4.241], [5.335, 3.287, 0.921], [14.394, 12.406, 12.834], [3.663, 10.03, 10.036], [12.059, 13.137, 9.786], [9.333, 13.665, 0.117], [10.709, 12.166, 12.965], [8.61, 9.215, 7.675], [8.052, 5.514, 2.788], [9.428, 10.249, 1.006], [13.393, 8.837, 14.239], [8.787, 1.866, 2.137]], "Sb": [[5.293, 11.087, 2.237], [13.384, 5.918, 12.15], [9.254, 6.94, 4.849], [12.933, 2.597, 10.37], [1.226, 8.012, 6.713], [14.446, 3.538, 0.432], [7.241, 6.183, 9.113], [0.856, 0.886, 4.412], [3.269, 14.494, 7.395], [6.443, 2.771, 10.897], [8.178, 2.52, 6.521], [11.358, 14.492, 7.555], [6.664, 12.046, 5.98], [8.702, 12.743, 3.895], [14.018, 12.994, 0.865], [12.23, 9.416, 3.374], [2.649, 7.067, 10.106], [2.034, 5.269, 4.193], [8.737, 4.553, 13.904], [2.952, 10.812, 13.729], [6.205, 0.002, 6.97], [10.318, 8.975, 10.748], [1.777, 2.985, 10.514], [14.532, 12.377, 7.141]], "Se": [[5.297, 11.836, 9.535], [9.967, 1.005, 4.305], [12.299, 3.804, 13.116], [13.394, 5.002, 9.637], [3.999, 1.909, 11.412], [4.701, 8.774, 1.17], [7.794, 10.27, 2.897], [4.212, 10.247, 4.442], [14.079, 6.186, 0.576], [1.747, 12.638, 1.787], [1.449, 7.823, 3.004], [1.722, 11.64, 11.512], [8.781, 10.493, 13.462], [4.478, 6.271, 4.414], [10.768, 12.119, 1.536], [1.127, 8.743, 13.506], [13.252, 11.192, 9.028], [8.966, 11.501, 7.065], [7.207, 7.954, 6.18], [0.543, 0.696, 14.658], [9.97, 12.319, 10.612], [14.05, 10.168, 1.595], [13.328, 14.212, 11.541], [12.8, 10.575, 12.453], [0.506, 8.309, 9.191], [7.509, 13.952, 1.946], [4.278, 8.214, 8.422], [7.749, 8.998, 9.938], [3.224, 13.737, 4.862], [10.366, 6.595, 11.684]], "Te": [[2.51, 11.782, 7.834], [12.985, 6.676, 3.786], [7.363, 14.467, 9.526], [4.992, 9.244, 12.452], [13.045, 1.971, 7.505], [3.072, 2.674, 5.365], [1.413, 4.73, 12.697], [13.662, 6.33, 6.411], [10.202, 4.338, 1.795], [2.602, 4.777, 8.485], [6.941, 6.286, 0.511], [6.061, 3.644, 8.044], [11.273, 0.877, 0.493], [4.414, 0.62, 1.562], [10.925, 8.084, 7.942], [13.265, 13.51, 3.859], [10.127, 4.675, 6.277], [5.033, 13.231, 13.157], [2.386, 3.979, 1.722], [7.338, 2.059, 14.039], [0.092, 10.268, 5.3], [10.627, 8.017, 1.389], [13.577, 2.902, 3.458], [6.286, 5.509, 11.726], [9.989, 2.709, 10.648], [6.621, 3.362, 3.399]]}}, "run_times": ["melt and quench on a learned NEP in LAMMPS, and an anneal on PET-MAD-S 1.6, 6 runs (100 atoms): 1,027 to 1,486 s each on 4 vCPUs (AMD EPYC).", "r²SCAN+rVV10 relaxation in VASP, 6 runs (100 atoms): 648 to 1,396 s each on 16 vCPUs (AMD EPYC, Intel Xeon).", "r²SCAN response to a field in VASP, 3 runs (100 atoms): 1,289 to 8,052 s each on 16 vCPUs (AMD EPYC, Intel Xeon).", "r²SCAN+rVV10 elastic constants in VASP, 6 runs (100 atoms): 562 to 1,783 s each on 16 vCPUs (AMD EPYC, Intel Xeon).", "HSE06 levels in VASP, 4 runs (100 atoms): 126 to 1,272 s each on 16 vCPUs (AMD EPYC, Intel Xeon).", "r²SCAN optical spectrum in VASP, 4 runs (100 atoms): 570 to 1,769 s each on 16 vCPUs (AMD EPYC, Intel Xeon).", "r²SCAN+rVV10 force constants in VASP, 2 runs (100 atoms): 463 to 729 s each on 16 vCPUs (AMD EPYC, Intel Xeon).", "r²SCAN response to a field in VASP, with no result: 6,880 s on 16 vCPUs (AMD EPYC)."]}